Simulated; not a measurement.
{"formula": "Ba2Pd4Zn3Sn", "space_group": "P-4m2", "property": "optical response and colour of a metal", "method": {"name": "r²SCAN", "program": "dft", "known_error": "In our tests on 21 metals, its reflectance near 633 nm missed the measured one by 4 percentage points in the median, but by 19 to 28 in copper, TiN and AuAl₂, and in an earlier test by 38 in VN."}, "notes": ["The spectrum is that of independent particles, without local fields or spin–orbit coupling. The free electrons' damping isn't calculated, but taken as 0.1 eV. The transitions between bands are smeared by 0.1 eV, and their lifetimes, which would smooth peaks and dips, are left out.", "A reflectance is a flat surface's at normal incidence, and the colour is that of its mirror reflection in daylight. They and ε are means over polarisations. The film is free-standing and has that mean ε, and the sunlight is AM1.5G. The sphere is far smaller than the wavelength, and a value for a range is a mean over photon energy.", "The lowest plasmon is taken as the first energy at which ε₁ rises through zero with an ε₂ under 2, or under 5 if that zero is sharp. The strongest peak of energy loss can lie far higher. Over 8 eV ε₁ often grazes zero, so the plasmon can be many eV wide, and another zero could have counted. Its energy hasn't been tested against measurement."], "values": {"unscreened_plasma_energy_of_free_electrons_eV": 4.1, "least_unscreened_plasma_energy_over_polarisations_eV": 2.48, "polarisation_of_plasmon_and_onset": "across c", "lowest_plasmon_eV": 10.25, "interband_onset_eV": null, "reflectance_percent": {"450 nm": 49, "550 nm": 61, "633 nm": 63, "650 nm": 64}, "permittivity_at_633_nm": {"ε1": -8.7, "ε2": 13}, "interband_ε2": {"0.5 eV": 65, "0.75 eV": 47, "1 eV": 36, "1.25 eV": 23, "1.5 eV": 21, "2 eV": 12, "3 eV": 6.7, "5 eV": 4.1}, "plasmonic_quality_−ε1/ε2_at_633_nm": 0.66, "colour_CIELAB": {"L*": 82, "a*": -2, "b*": 10, "C*": 11}, "sunlight_absorbed_by_an_opaque_piece_percent": 35, "daylight_through_a_10_nm_film_percent": 36, "width_of_hyperbolic_range_eV": 0.0, "absorption_of_a_small_sphere_in_water_um2_per_um3": {"400 to 700 nm": 29, "700 to 1350 nm": 5.4}, "mean_interband_ε2_from_800_to_2500_nm": 36}, "structure": {"cell": {"a": 4.524, "c": 10.669}, "sites": [["Ba", "2g", 0, 0.5, 0.2367], ["Pd", "1a", 0, 0, 0], ["Pd", "1b", 0.5, 0.5, 0], ["Pd", "2g", 0, 0.5, 0.6324], ["Zn", "1c", 0.5, 0.5, 0.5], ["Zn", "2g", 0, 0.5, 0.8809], ["Sn", "1d", 0, 0, 0.5]], "relaxed_in": "r²SCAN", "starting_structure": "a calculated one from the Alexandria database"}, "ground_state": {"method": "r²SCAN", "program": "dft", "energy_above_hull_meV_per_atom": 108, "magnetic_order": "none"}, "notes_on_the_results": {"notes": ["The free electrons' plasma energy is 4.10 eV (4.7 across c and 2.5 along c). The plasmon is given for light polarised across c, where the crystal conducts best. That polarisation's ε₁ first rises through zero at 5.89 eV, but with an ε₂ of 3.1 that is too damped to count as a plasmon. With such a loss a zero counts only if its width is under a fifth of its energy, and this one's width is 5.15 eV. The lowest zero that is sharp, or has little loss, is the plasmon at 10.25 eV.", "For light polarised across c, the ε₂ of the transitions between bands is already over 1 at 0.3 eV, the lowest energy that is looked at, so no onset is given. A clear window, in which it stays under 1 just above the plasmon, is looked for only where the plasmon lies under 5 eV.", "At 633 nm, depending on the polarisation, it reflects 62% across c and 66% along c, a contrast of 3 points by the unrounded values.", "The absorption of a small sphere of it in water has no strong, clear peak between 0.5 and 5 eV, but rises to 90 μm² per μm³ by 5 eV. The sphere's plasmon needs ε₁ near −3.5 and a small ε₂.", "From 5.89 eV to 7.06 eV, ε₁ is negative for one polarisation and positive for another, and that is the widest of several such stretches. But to count as hyperbolic it has to be larger in size than ε₂ in both, and no such range is 0.05 eV wide. Within that stretch it comes nearest at 6.88 eV, where ε is 0.37 + 3.1i across c and −0.35 + 2.9i along c."]}, "run_times": {"this_property": ["r²SCAN single point with independent-particle optics (10 atoms, 256 k-points, 128-point k-mesh for the optics, 167 bands, k·p interpolation between the k-points): 1.9 min on 4 vCPUs (AMD EPYC)."]}}